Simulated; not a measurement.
{"material": "amorphous SiO₂/largely crystalline HfO₂ with an oxide layer of 50% Hg and 50% Sn", "family": "dipole layers between amorphous silica and largely crystalline hafnia", "design": {"dopant": "Hg", "codopant": "Sn", "share": 50}, "added_cations_1e14_per_cm2": {"Hg": 3.63, "Sn": 3.63}, "method": "Learned potentials made this structure. NEP89 quenched the two films, and PET-MAD relaxed them, and then, with every mass set to 25 u, melted the middle of the stack at 5000 K, held it at 3200 K for 4.5 ps, cooled it to 1400 K in 9 ps and then to 100 K, and relaxed it. r²SCAN at 500 eV (PAW, Γ point, dipole correction) then relaxed it for up to 12 steps, towards 0.12 eV/Å. Atoms tagged 0 stayed where the potentials put them, and those tagged 2 moved as one body. The undoped stacks' and crystalline oxides' values were calculated beforehand in the DFT code, with the same PAW files. A threshold shift is the vacuum step of a blank, which is the same stack with a layer of HfO₂, less this stack's.", "check_against_measurements": "This method missed its check: for six elements, differences between mean shifts were 0.32 V off, where 0.25 was allowed and predicting no change gives 0.44. That supports a large change's direction, and not its size. The other quantities are unchecked. No measured shift was compared for Hg. No measured shift was compared for Sn.", "limits": "There is no silicon channel, gate metal or fixed charge, and the layer was put at the interface by hand. The potentials have no explicit long-range electrostatics. PET-MAD's energies favour large dipoles more than r²SCAN's do, so it probably exaggerates differences between layers. The slab's free faces can set its gap. The melt's height is fixed by an assumed volume for each oxide, which the added thickness mostly repeats.", "note": "This is one small glass. Its step scatters from glass to glass by 0.6 to 1.2 V, depending on the layer, so only the mean of many is a prediction. A state's shares are as the DFT code divides it among the atoms, and another division would give other shares.", "zero_of_the_shifts": "The blank only adds HfO₂ to HfO₂, which should shift nothing, yet its vacuum step lies 0.26 ± 0.05 V from that of the stack with no layer, for an unknown cause. So the zero of these shifts is unsure by about that much, and those from the blank were mostly more negative than the measured ones.", "threshold_shift_of_all_cells_V": {"mean": -0.387, "standard_error": 0.074, "cells": 104, "mean_from_the_stack_with_no_layer": -0.126}, "r2SCAN": {"vacuum_step_hafnia_less_silica_eV": -2.379, "slab_gap_eV": 1.553, "highest_filled_state_shares": {"Si": 0.04, "O": 0.95, "Hf": 0.0, "Sn": 0.0, "Hg": 0.0}, "lowest_empty_state_shares": {"Si": 0.03, "O": 0.55, "Hf": 0.03, "Sn": 0.18, "Hg": 0.21}, "threshold_shift_V": 0.595, "largest_force_left_eV_per_angstrom": 0.091, "dopants": {"Hg": {"effective_coordination_number": 2.21, "oxygen_bond_angstrom": 2.04, "share_of_its_oxygens_on_Si": 0.56, "share_of_its_oxygens_on_Hf": 0.56}, "Sn": {"effective_coordination_number": 4.87, "oxygen_bond_angstrom": 2.024, "share_of_its_oxygens_on_Si": 0.3, "share_of_its_oxygens_on_Hf": 0.65}}, "Si_O_Si_bridges": 42, "oxygens_on_one_Si": 13, "O_O_bonds": 0}, "structure_from_the_learned_potentials": {"cell_angstrom": [10.5, 10.5, 29.0], "elements": "Si Si Si O O Si O Si O O O O O Si O Si O Si O O O Si O O Si O O O O O Si Si Si O Si Si O Si O O O O Si O Si O O O O O Si Si O O O Si Si O O O Si O O Si O O O O O O O O O O Hf O Hf Hf Hf O O Hf O O O O O O Hf Hf O Hf Hf O O Hf Hf O O Hf Hf Hf O O O Hf O Hf O Hf Hf O O O O O Hf O O Hf O O O O O O O O O O Hf O O O O O Hf O O Hf O O O Hf O O Sn O Hg O Sn O Hg O Sn O O O Hg O Sn O Hg O", "tags": "01111111100001010101110111110010001100111110011111000000000100001001011121112222112112211221212212122121211122121112112211112121121122212122222111111111111111111111", "positions_angstrom": [[6.223, 4.49, 6.394], [5.574, 4.634, 9.242], [8.07, 3.862, 10.723], [3.848, 5.506, 13.668], [1.232, 10.11, 16.24], [2.258, 8.382, 9.654], [1.166, 4.494, 9.36], [0.287, 10.461, 14.932], [1.914, 4.009, 13.744], [4.187, 0.811, 5.743], [7.568, 8.087, 5.845], [6.368, 3.982, 7.922], [7.666, 4.291, 5.646], [5.215, 9.712, 15.36], [9.73, 7.758, 7.326], [2.996, 4.397, 12.632], [4.166, 2.169, 7.937], [7.082, 2.085, 12.981], [9.373, 4.705, 7.58], [8.116, 2.906, 12.047], [4.295, 1.09, 10.243], [4.265, 1.578, 11.784], [4.89, 8.663, 6.198], [1.039, 1.036, 11.265], [7.954, 10.478, 14.851], [5.792, 6.148, 9.647], [6.765, 9.379, 14.87], [5.75, 1.428, 12.36], [3.679, 10.112, 8.037], [10.27, 10.38, 7.054], [7.193, 10.185, 9.324], [9.988, 9.17, 8.068], [6.169, 7.696, 6.654], [6.127, 0.39, 8.219], [5.53, 7.788, 9.788], [1.806, 10.398, 12.088], [9.416, 6.224, 5.296], [9.2, 7.764, 5.791], [9.274, 3.399, 9.706], [5.402, 7.354, 11.593], [3.244, 0.549, 12.523], [3.92, 8.246, 9.593], [2.49, 5.308, 9.784], [8.571, 9.499, 8.745], [10.389, 3.931, 8.593], [6.364, 9.16, 10.28], [7.728, 0.906, 10.246], [8.541, 5.358, 11.176], [3.884, 4.62, 9.229], [7.984, 0.811, 13.483], [9.216, 4.729, 5.95], [3.746, 9.859, 6.417], [6.428, 7.874, 8.277], [5.076, 3.48, 5.788], [2.205, 9.547, 5.876], [0.645, 10.102, 5.72], [0.906, 2.618, 6.051], [0.977, 9.071, 8.688], [0.717, 1.18, 5.248], [6.466, 3.794, 10.352], [3.995, 2.358, 6.317], [5.842, 6.102, 6.356], [2.51, 2.918, 5.925], [4.596, 0.791, 8.7], [2.561, 5.321, 11.408], [0.59, 2.769, 7.671], [10.373, 3.712, 5.374], [1.988, 9.035, 11.17], [10.183, 8.895, 5.025], [4.916, 9.073, 16.79], [6.656, 3.038, 14.214], [9.674, 0.861, 18.15], [9.843, 4.6, 22.152], [6.42, 6.576, 14.336], [8.252, 4.709, 18.466], [1.087, 3.255, 20.068], [1.094, 0.465, 22.446], [6.343, 8.374, 23.542], [2.839, 3.127, 23.545], [6.343, 9.848, 22.153], [1.298, 4.933, 16.464], [9.887, 2.102, 19.856], [6.342, 1.875, 21.96], [2.805, 0.747, 18.356], [2.841, 3.451, 18.242], [4.591, 1.831, 23.918], [1.092, 1.836, 23.918], [4.522, 0.724, 20.291], [6.247, 1.95, 19.798], [9.842, 3.129, 23.545], [2.844, 9.85, 22.159], [9.884, 7.349, 19.857], [6.339, 3.126, 23.544], [0.949, 0.672, 20.218], [1.093, 7.084, 23.918], [9.846, 8.378, 23.547], [5.74, 2.772, 15.965], [2.843, 1.878, 21.959], [4.612, 3.273, 20.17], [4.592, 0.464, 22.444], [4.59, 5.712, 22.438], [8.144, 9.841, 18.746], [6.346, 7.124, 21.956], [4.649, 5.977, 20.286], [8.088, 1.831, 23.916], [1.096, 9.874, 18.594], [5.138, 0.804, 15.512], [1.209, 4.755, 18.494], [8.093, 7.081, 23.911], [1.092, 5.717, 22.442], [6.445, 7.165, 19.834], [1.088, 4.278, 23.971], [5.738, 2.846, 18.003], [3.73, 2.735, 15.334], [7.14, 8.094, 18.047], [4.591, 4.272, 23.966], [4.432, 9.921, 18.552], [1.122, 5.993, 20.249], [9.848, 1.88, 21.961], [2.843, 8.376, 23.545], [4.772, 8.438, 19.831], [4.722, 4.71, 16.4], [1.09, 8.494, 20.13], [8.025, 3.176, 19.727], [8.091, 4.273, 23.967], [8.147, 5.941, 20.289], [9.845, 9.85, 22.158], [8.106, 8.516, 20.242], [6.338, 0.296, 18.532], [6.342, 4.598, 22.153], [2.872, 7.339, 19.84], [7.749, 1.001, 16.113], [4.594, 7.079, 23.911], [2.841, 7.127, 21.958], [9.853, 7.13, 21.959], [8.166, 0.726, 20.31], [8.091, 5.712, 22.44], [2.942, 5.968, 18.386], [2.839, 4.6, 22.156], [8.092, 0.462, 22.445], [4.595, 9.521, 23.97], [8.091, 9.522, 23.97], [1.095, 9.526, 23.975], [4.55, 4.621, 18.584], [6.416, 5.599, 18.405], [9.854, 5.937, 18.352], [4.775, 7.277, 13.354], [10.06, 3.38, 18.085], [9.64, 0.899, 10.753], [4.253, 8.905, 14.299], [2.858, 2.168, 19.874], [9.875, 8.795, 18.31], [6.836, 7.185, 16.264], [2.726, 8.73, 18.331], [2.884, 4.539, 15.462], [1.979, 6.8, 9.404], [10.458, 1.579, 15.127], [9.362, 9.668, 15.019], [7.576, 5.976, 12.764], [7.879, 3.713, 16.651], [9.275, 2.254, 16.582], [3.817, 3.13, 12.036], [2.63, 1.134, 15.842], [1.038, 10.099, 13.539]]}, "structure_after_r2SCAN": {"cell_angstrom": [10.5, 10.5, 29.0], "elements": "Si Si Si O O Si O Si O O O O O Si O Si O Si O O O Si O O Si O O O O O Si Si Si O Si Si O Si O O O O Si O Si O O O O O Si Si O O O Si Si O O O Si O O Si O O O O O O O O O O Hf O Hf Hf Hf O O Hf O O O O O O Hf Hf O Hf Hf O O Hf Hf O O Hf Hf Hf O O O Hf O Hf O Hf Hf O O O O O Hf O O Hf O O O O O O O O O O Hf O O O O O Hf O O Hf O O O Hf O O Sn O Hg O Sn O Hg O Sn O O O Hg O Sn O Hg O", "tags": "01111111100001010101110111110010001100111110011111000000000100001001011121112222112112211221212212122121211122121112112211112121121122212122222111111111111111111111", "positions_angstrom": [[6.223, 4.49, 6.394], [5.606, 4.626, 9.258], [8.089, 3.744, 10.707], [3.828, 5.261, 13.693], [1.321, 9.606, 16.2], [2.274, 8.34, 9.605], [1.165, 4.459, 9.388], [0.403, 10.033, 14.888], [1.949, 3.717, 13.721], [4.187, 0.811, 5.743], [7.568, 8.087, 5.845], [6.368, 3.982, 7.922], [7.666, 4.291, 5.646], [5.342, 9.313, 15.288], [9.73, 7.758, 7.326], [2.982, 4.212, 12.607], [4.166, 2.169, 7.937], [7.171, 1.857, 12.944], [9.373, 4.705, 7.58], [8.135, 2.779, 12.033], [4.296, 1.028, 10.243], [4.311, 1.457, 11.79], [4.89, 8.663, 6.198], [1.035, 0.935, 11.396], [8.048, 10.106, 14.679], [5.877, 6.129, 9.687], [6.84, 9.023, 14.65], [5.797, 1.276, 12.353], [3.679, 10.112, 8.037], [10.27, 10.38, 7.054], [7.186, 10.171, 9.312], [9.988, 9.17, 8.068], [6.169, 7.696, 6.654], [6.127, 0.39, 8.219], [5.539, 7.768, 9.765], [1.874, 10.267, 12.09], [9.416, 6.224, 5.296], [9.2, 7.764, 5.791], [9.29, 3.32, 9.679], [5.372, 7.405, 11.599], [3.296, 0.436, 12.537], [3.93, 8.165, 9.502], [2.492, 5.271, 9.804], [8.571, 9.499, 8.745], [10.389, 3.931, 8.593], [6.353, 9.148, 10.268], [7.753, 0.88, 10.238], [8.601, 5.229, 11.174], [3.913, 4.637, 9.256], [8.072, 0.544, 13.374], [9.216, 4.729, 5.95], [3.746, 9.859, 6.417], [6.428, 7.874, 8.277], [5.076, 3.48, 5.788], [2.205, 9.547, 5.876], [0.645, 10.102, 5.72], [0.906, 2.618, 6.051], [0.977, 9.071, 8.688], [0.717, 1.18, 5.248], [6.481, 3.741, 10.352], [3.995, 2.358, 6.317], [5.842, 6.102, 6.356], [2.51, 2.918, 5.925], [4.596, 0.791, 8.7], [2.56, 5.216, 11.439], [0.59, 2.769, 7.671], [10.373, 3.712, 5.374], [2.054, 8.968, 11.117], [10.183, 8.895, 5.025], [5.148, 8.561, 16.694], [6.786, 2.714, 14.257], [9.778, 0.239, 18.097], [10.047, 3.903, 22.126], [6.343, 6.262, 14.276], [8.433, 4.082, 18.482], [1.292, 2.561, 20.069], [1.298, -0.232, 22.418], [6.546, 7.676, 23.515], [3.042, 2.43, 23.518], [6.546, 9.15, 22.126], [1.467, 4.342, 16.498], [10.071, 1.423, 19.837], [6.546, 1.178, 21.933], [3.008, 0.103, 18.319], [3.038, 2.806, 18.243], [4.794, 1.133, 23.891], [1.296, 1.138, 23.891], [4.712, 0.054, 20.256], [6.445, 1.31, 19.77], [10.046, 2.432, 23.518], [3.048, 9.153, 22.132], [10.085, 6.702, 19.839], [6.543, 2.428, 23.517], [1.122, -0.021, 20.158], [1.296, 6.386, 23.891], [10.049, 7.681, 23.52], [5.871, 2.307, 15.954], [3.047, 1.18, 21.932], [4.806, 2.61, 20.18], [4.796, -0.234, 22.417], [4.794, 5.014, 22.411], [8.332, 9.184, 18.725], [6.549, 6.426, 21.929], [4.848, 5.315, 20.274], [8.292, 1.133, 23.889], [1.299, 9.213, 18.516], [5.244, 0.378, 15.581], [1.395, 4.097, 18.498], [8.297, 6.383, 23.884], [1.296, 5.019, 22.415], [6.641, 6.517, 19.813], [1.292, 3.58, 23.944], [5.928, 2.253, 17.999], [3.839, 2.267, 15.239], [7.309, 7.464, 18.019], [4.795, 3.574, 23.939], [4.637, 9.282, 18.502], [1.321, 5.322, 20.241], [10.052, 1.182, 21.934], [3.047, 7.678, 23.518], [4.973, 7.778, 19.77], [4.854, 4.18, 16.411], [1.307, 7.825, 20.069], [8.213, 2.512, 19.719], [8.294, 3.576, 23.94], [8.338, 5.278, 20.277], [10.049, 9.153, 22.131], [8.298, 7.847, 20.222], [6.543, -0.329, 18.513], [6.545, 3.9, 22.126], [3.077, 6.696, 19.815], [7.845, 0.534, 16.011], [4.798, 6.381, 23.884], [3.045, 6.43, 21.931], [10.057, 6.432, 21.932], [8.38, 0.044, 20.297], [8.295, 5.015, 22.413], [3.131, 5.328, 18.386], [3.043, 3.902, 22.129], [8.296, -0.236, 22.418], [4.798, 8.823, 23.942], [8.295, 8.825, 23.943], [1.298, 8.828, 23.948], [4.736, 3.99, 18.589], [6.602, 4.977, 18.391], [10.043, 5.298, 18.353], [4.714, 7.02, 13.291], [10.243, 2.745, 18.106], [9.669, 0.808, 10.762], [4.244, 8.628, 14.29], [3.064, 1.506, 19.852], [10.065, 8.153, 18.294], [6.844, 6.709, 16.202], [2.94, 8.082, 18.269], [3.022, 4.067, 15.418], [1.957, 6.757, 9.442], [10.604, 1.143, 15.146], [9.452, 9.285, 14.841], [7.566, 5.808, 12.723], [8.047, 3.164, 16.669], [9.389, 1.682, 16.597], [3.88, 3.016, 12.002], [2.752, 0.658, 15.834], [1.191, 9.766, 13.512]]}, "run_times": ["melt and quench of 2 cells with the learned potential PET-MAD, 64 runs (164 atoms): 2,399 to 5,592 s each on 4 vCPUs (AMD EPYC, Intel Xeon).", "r²SCAN relaxation, 123 runs (164 atoms): 128 to 1,615 s each on 16 vCPUs (AMD EPYC, Intel Xeon).", "HSE06 single point, 4 runs (164 atoms): 412 to 1,012 s each on 16 vCPUs (AMD EPYC, Intel Xeon)."]}